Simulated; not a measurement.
{"formula": "Ti2O", "space_group": "P-3m1", "property": "Bader charges", "method": {"name": "r²SCAN, with Bader's analysis of the density", "program": "our DFT code", "known_error": "In our tests on over 100 crystals, our DFT code's and VASP's mean charges of an element differed by 0.01 e in the median, and by about 0.3 e at most, in perchlorates, where our DFT code's match a calculation with all the electrons."}, "notes": ["A Bader charge is not an oxidation state: in a salt it's usually smaller, and in an alloy it also counts how the atoms share the space.", "Our own script averages the atoms' charges, and gives any maximum of the density on a bond between two like atoms of a non-metal or metalloid to those atoms.", "Electrons between the atoms, as in an electride, count as an atom's unless the density has a maximum there.", "The remaining notes are on the crystal's structure and ground state.", "A real form can lie above another if it is made at high pressure or temperature. DFT can also misrank two forms, as r²SCAN puts rutile above anatase, and hcp Co above bcc."], "caution": "The crystal's structure or ground state is in some doubt; see the notes after the results.", "values": {"mean_charges_e": {"Ti": 0.73, "O": -1.46}, "mean_basin_volumes_Å3": {"Ti": 13.0, "O": 10.3}}, "structure": {"cell": {"a": 2.952, "c": 4.813}, "sites": [["Ti", "2d", "1/3", "2/3", 0.2688], ["O", "1a", 0, 0, 0]], "relaxed_in": "r²SCAN", "starting_structure": "a calculated one from the Materials Project"}, "ground_state": {"method": "r²SCAN", "program": "our DFT code", "energy_above_hull_meV_per_atom": 6, "magnetic_order": "none"}, "notes_on_the_results": {"notes": ["The remaining notes are on the crystal's structure and ground state.", "The crystal lies 6 meV per atom above another structure of this formula, one built by analogy with a form of Ti₆O₂N, in space group Pnnm."]}, "run_times": {"this_property": ["Our DFT code, r²SCAN single point with Bader charges (3 atoms, 6,776 k-points): 17 s on 4 vCPUs (Intel Xeon)."]}}